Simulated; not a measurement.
{"formula": "IrBr2Cl2", "space_group": "P2/m", "property": "band gap", "method": {"name": "HSE06, without phonons or spin–orbit coupling", "program": "dft", "known_error": "We have no test on such magnets, and in our tests on 44 magnetic insulators of 3d metals HSE06 missed the measured gap by 0.7 eV on average."}, "notes": ["Whether the gap is direct is judged in the zone of the magnetic cell, which is 4 times as large as the crystal's primitive cell and folds its bands.", "In our tests on eight semiconductors of Ru or Ir, HSE06's gaps were 0.3 eV wider than measured on average, and r²SCAN's were the nearer in six.", "HSE06 with spin–orbit coupling isn't set up here for magnets.", "Spin–orbit coupling, which is left out, may change this gap.", "An atomic sphere holds only a third to three quarters of a 4d or 5d ion's spin.", "The remaining notes are on the crystal's structure and ground state.", "Without a U, r²SCAN+rVV10 can turn an insulating oxide or halide with moments into a metal.", "r²SCAN+rVV10 can give a metal moments that are too large, or that the real one lacks, and can choose the wrong order."], "caution": "The crystal's structure or ground state is in some doubt; see the notes after the results.", "structure": {"cell": {"a": 5.762, "b": 3.557, "c": 11.917, "beta": 92.77}, "sites": [["Ir", "2m", 0.0186, 0, 0.2577], ["Br", "2m", 0.2612, 0, 0.9015], ["Br", "2n", 0.1959, 0.5, 0.6498], ["Cl", "2m", 0.2944, 0, 0.403], ["Cl", "2n", 0.2222, 0.5, 0.173]], "relaxed_in": "r²SCAN+rVV10", "starting_structure": "a calculated one from the Alexandria database"}, "values": {"band_gap_eV": 0.39, "gap_type": "direct", "least_direct_gap_eV": 0.39, "band_gap_with_spin_orbit_eV": null, "sizes_of_the_largest_moments_within_atomic_spheres_μB": {"Ir": 0.43, "Br": 0.16}}, "ground_state": {"method": "r²SCAN+rVV10", "program": "dft", "energy_above_hull_meV_per_atom": 55, "band_gap_eV": 0.0, "band_gap_with_spin_orbit_eV": 0.0, "magnetic_order": "antiferromagnetic"}, "notes_on_the_results": {"notes": ["The remaining notes are on the crystal's structure and ground state.", "The crystal's relaxation moved far from the starting structure.", "The crystal's relaxation began in space group P-1 with 10 atoms in the primitive cell, and ended within 0.03 Å of the higher symmetry of space group P2/m.", "In its magnetic order, a distortion shifts atoms by up to 0.02 Å, which is averaged out in the structure that is given.", "Spin–orbit coupling takes the ground state's density of states at the Fermi level from 0.57 to 0.70 per eV per atom."]}, "run_times": {"this_property": ["HSE06 single point with band energies, 2 runs (40 atoms, 6 k-points, spin-polarised): 2.6 min (bands at 5 k-points) and 4.8 min (bands at 14 k-points) on 32 vCPUs (Intel Xeon).", "PBEsol+U single point (40 atoms, 4 k-points, spin-polarised): 33 s on 4 vCPUs (Intel Xeon).", "HSE06 single point (40 atoms, 6 k-points, spin-polarised): 76 s on 32 vCPUs (Intel Xeon).", "Together these used 4.7 vCPU-hours."]}}